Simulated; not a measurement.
{"formula": "BaCa2V2O8", "space_group": "R-3", "property": "phonon spectrum", "method": {"name": "harmonic phonons by finite displacements in r²SCAN", "program": "The DFT code for the forces and phonopy 4.13 for the interpolation, with our own scripts for the force constants and sums", "known_error": "In our tests of r²SCAN on insulators without moments, the highest optical frequency at Γ, without any longitudinal shift, was typically 1.3% from the measured one (91 crystals) and the entropy at 298 K 1.2% (62), with nine in ten within about 6 and 4%, but one soft polar mode was 30% too low."}, "notes": ["The force constants are from frozen waves at 4 distinct wavevectors, on a superlattice that is at least 11 Å across.", "The LO–TO splitting is from Born charges and ε∞ found by perturbation theory with r²SCAN.", "The optical frequencies at Γ are without the shift of the longitudinal modes.", "The sums over the modes are given whether or not the crystal survives to each temperature, and leave out anharmonicity and thermal expansion.", "An instability between the calculated wavevectors could be missed, as could a weak one to a uniform strain.", "The Debye temperature is that of a Debye spectrum with the same mean frequency, and can lie far from the usual one, which rests on the sound waves.", "The dispersion's lines are in the reciprocal axes of the conventional cell, and run from Γ up to the wave that doubles the primitive cell. A point with * is interpolated, which is least sure for the lowest branches, and can make a real mode imaginary. At ζ = 0 the longitudinal modes have their shift for that direction.", "Wavevectors q are in the reciprocal axes of the conventional cell.", "The remaining notes are on the crystal's structure and ground state.", "In our tests on thirteen oxides of pentavalent V, the gap in r²SCAN was from 13% narrower than the measured one to 30% wider, and more often wider."], "values": {"has_imaginary_modes": false, "highest_frequency_cm-1": 936, "optical_frequencies_at_gamma_cm-1": [87, 87, 142, 142, 152, 158, 182, 194, 194, 202, 211, 211, 230, 235, 235, 242, 242, 286, 351, 351, 360, 360, 362, 402, 402, 415, 415, 433, 768, 768, 770, 770, 808, 840, 863, 870], "highest_longitudinal_frequency_at_gamma_cm-1": 936, "frequencies_at_zone_boundary_cm-1": {"q = (0, 1/2, 1)": [52, 66, 89, 97, 108, 110, 146, 154, 160, 171, 173, 182, 195, 200, 208, 233, 244, 254, 261, 287, 289, 336, 336, 356, 373, 383, 396, 406, 410, 416, 432, 768, 778, 810, 817, 823, 842, 881, 882], "q = (1/2, 0, 1/2)": [58, 72, 87, 98, 115, 119, 136, 139, 150, 163, 172, 186, 193, 209, 220, 231, 238, 246, 264, 279, 295, 337, 349, 353, 356, 385, 392, 393, 413, 435, 447, 767, 782, 796, 807, 827, 849, 869, 890], "q = (0, 0, 3/2)": [65, 65, 99, 99, 104, 104, 118, 135, 166, 187, 187, 208, 216, 216, 227, 235, 235, 241, 241, 248, 271, 340, 340, 393, 393, 398, 398, 402, 402, 427, 430, 764, 764, 774, 774, 837, 839, 862, 936]}, "dispersion_cm-1": {"(ζ, 0, 0)": {"ζ = 0": [0, 0, 0, 87, 100, 142, 142, 152, 158, 182, 194, 202, 208, 211, 211, 230, 235, 242, 242, 286, 302, 351, 351, 360, 363, 367, 401, 404, 415, 415, 433, 768, 768, 770, 808, 840, 863, 870, 884], "ζ = 3/4*": [57, 63, 89, 91, 105, 120, 140, 149, 155, 172, 185, 190, 198, 209, 223, 229, 233, 241, 251, 280, 286, 342, 343, 361, 378, 390, 396, 403, 417, 422, 433, 765, 779, 780, 803, 831, 843, 860, 916], "ζ = 3/2": [52, 66, 89, 97, 108, 110, 146, 154, 160, 171, 173, 182, 195, 200, 208, 233, 244, 254, 261, 287, 289, 336, 336, 356, 373, 383, 396, 406, 410, 416, 432, 768, 778, 810, 817, 823, 842, 881, 882]}, "(ζ, ζ, 0)": {"ζ = 0": [0, 0, 0, 87, 100, 142, 142, 152, 158, 182, 194, 202, 208, 211, 211, 230, 235, 242, 242, 286, 302, 351, 351, 360, 363, 367, 401, 404, 415, 415, 433, 768, 768, 770, 808, 840, 863, 870, 884], "ζ = 1/3*": [59, 70, 91, 98, 115, 121, 131, 140, 152, 163, 168, 184, 192, 198, 214, 239, 244, 253, 254, 286, 297, 337, 346, 357, 369, 382, 395, 406, 410, 420, 429, 770, 773, 814, 818, 834, 848, 864, 878], "ζ = 1/2": [52, 66, 89, 97, 108, 110, 146, 154, 160, 171, 173, 182, 195, 200, 208, 233, 244, 254, 261, 287, 289, 336, 336, 356, 373, 383, 396, 406, 410, 416, 432, 768, 778, 810, 817, 823, 842, 881, 882]}, "(0, 0, ζ)": {"ζ = 0": [0, 0, 0, 87, 87, 142, 142, 152, 172, 194, 194, 202, 211, 211, 230, 235, 235, 242, 242, 245, 286, 351, 351, 360, 360, 401, 401, 415, 415, 419, 433, 768, 768, 770, 770, 835, 840, 863, 936], "ζ = 3/4*": [42, 42, 69, 87, 87, 131, 131, 152, 165, 188, 188, 210, 214, 214, 224, 234, 234, 243, 243, 248, 279, 342, 342, 377, 377, 401, 401, 411, 411, 421, 433, 765, 765, 773, 773, 835, 841, 863, 936], "ζ = 3/2": [65, 65, 99, 99, 104, 104, 118, 135, 166, 187, 187, 208, 216, 216, 227, 235, 235, 241, 241, 248, 271, 340, 340, 393, 393, 398, 398, 402, 402, 427, 430, 764, 764, 774, 774, 837, 839, 862, 936]}}, "density_of_states": {"bin_width_cm-1": 50, "percent_of_modes": [1, 10, 10, 12, 14, 7, 5, 11, 10, 0, 0, 0, 0, 0, 0, 7, 8, 5, 1]}, "mean_frequency_cm-1": 362, "mean_frequency_by_element_cm-1": {"Ba": 100, "Ca": 195, "V": 421, "O": 422}, "debye_temperature_of_the_mean_frequency_K": 694, "widest_gap_cm-1": 316, "branch_groups": [{"branches": 21, "range_cm-1": [0, 302], "kinetic_energy_percent": {"O": 43, "Ca": 28, "V": 15, "Ba": 14}}, {"branches": 10, "range_cm-1": [330, 447], "kinetic_energy_percent": {"O": 90}}, {"branches": 8, "range_cm-1": [763, 936], "kinetic_energy_percent": {"O": 73, "V": 26}}], "zero_point_energy_meV_per_atom": 67.3, "vibrational_free_energy_meV_per_atom": {"50 K": 67, "100 K": 65, "200 K": 55, "298 K": 36, "600 K": -55, "1000 K": -232}, "vibrational_entropy_J_per_K_mol_atoms": {"50 K": 1.7, "100 K": 5.8, "200 K": 14.4, "298 K": 21.3, "600 K": 36.1, "1000 K": 48.2}, "isochoric_heat_capacity_J_per_K_mol_atoms": {"50 K": 3.5, "100 K": 9.0, "200 K": 15.6, "298 K": 19.0, "600 K": 22.9, "1000 K": 24.1}, "isochoric_specific_heat_at_298_K_J_per_g_K": 0.551, "mean_on_site_force_constant_N_per_m": {"Ba": 107, "Ca": 105, "V": 808, "O": 226}, "rms_displacement_along_one_axis_at_298_K_Å": {"Ba": 0.098, "Ca": 0.095, "V": 0.075, "O": 0.101}, "rms_displacement_along_one_axis_at_0_K_Å": {"Ba": 0.039, "Ca": 0.051, "V": 0.039, "O": 0.061}, "rms_displacement_by_axis_at_298_K_Å": {"Ba": {"c": 0.07, "perpendicular to c": 0.109}, "Ca": {"c": 0.1, "perpendicular to c": 0.092}, "V": {"c": 0.075, "perpendicular to c": 0.075}, "O": {"c": 0.092, "perpendicular to c": 0.105}}}, "structure": {"cell": {"a": 5.562, "c": 19.838}, "sites": [["Ba", "3a", 0, 0, 0], ["Ca", "6c", 0, 0, 0.199], ["V", "6c", 0, 0, 0.4115], ["O", "6c", 0, 0, 0.3264], ["O", "18f", 0.0096, 0.4191, 0.2269]], "relaxed_in": "r²SCAN", "starting_structure": "a calculated one from the Open Quantum Materials Database"}, "ground_state": {"method": "r²SCAN", "program": "dft", "energy_above_hull_meV_per_atom": 0, "magnetic_order": "none"}, "notes_on_the_results": {"notes": ["The zone's boundary is listed only where a wave doubles the cell. The softest mode there has 63% of its kinetic energy on Ba, 17% on O and 12% on Ca, and moves the atoms mostly perpendicular to c. Ba moves furthest."]}, "run_times": {"this_property": ["r²SCAN single point, 64 runs: from 7 s (13 atoms, 4×4×4 k-mesh) to 30 s (26 atoms, 32 k-points) on 4 vCPUs (AMD EPYC), summing to 25 min.", "r²SCAN DFPT permittivity and Born charges with their ground state (13 atoms, 4×4×4 k-mesh, further k-points of its own for the field's response): 10 s on 16 vCPUs (AMD EPYC).", "phonopy, phonon spectrum and thermal properties from given force constants (13 atoms): 6 s on 4 vCPUs (AMD EPYC).", "phonopy, phonon density of states from given force constants (13 atoms): 4 s on 4 vCPUs (AMD EPYC).", "phonopy, phonon dispersion from given force constants (13 atoms): 2 s on 4 vCPUs (AMD EPYC).", "Together these used 1.7 vCPU-hours."]}}